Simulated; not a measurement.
{"formula": "Ba2BiSbO6", "space_group": "C2/m", "property": "surface energy and band edges", "of": {"face": "(0 0 1)", "termination": "half a plane of Bi, with O at 1.07 Å beneath it as cut"}, "method": {"name": "r²SCAN on a slab, with HSE06 for the band edges that are marked so", "program": "dft", "known_error": "In our tests on ten faces, ionisation energies were on average 0.4 eV off in HSE06 and 0.8 in r²SCAN, and up to 1.1 and 1.7 too low (MgO), and seven faces' affinities 0.3 and 0.4 eV off on average, and up to 0.9 and 1.2; the surface energy is untested."}, "notes": ["The band edges are the crystal's own, and leave out the face's states in the gap.", "The cut leaves half of one plane on each side, and a face that ends in a whole plane can have very different values.", "The cut breaks 19.0 Ba–O (2.74 to 3.25 Å) and 9.5 Bi–O (2.32 Å) bonds per nm², for the two new faces together.", "The slab is bare and stoichiometric. A learned potential (PET-OMat) chose its cut and starting positions, from which r²SCAN relaxed it, with its middle held. A reconstruction may have been missed.", "The remaining notes are on the crystal's structure and ground state.", "With spin–orbit coupling a gap in r²SCAN is usually too narrow, so it needn't be nearer the real one than the gap without."], "caution": "Some of these results are doubtful; see the notes after them.", "structure": {"cell": {"a": 10.465, "b": 6.041, "c": 6.094, "beta": 125.32}, "sites": [["Ba", "4i", 0.2489, 0, 0.7459], ["Bi", "2a", 0, 0, 0], ["Sb", "2d", 0, 0.5, 0.5], ["O", "4i", 0.2692, 0, 0.2141], ["O", "8j", 0.0294, 0.2666, 0.2999]], "relaxed_in": "r²SCAN", "starting_structure": "a measured one from the Crystallography Open Database", "slab": {"atoms": 100, "thickness_A": 24.9, "surface_cell": {"a": 6.04, "b": 10.46, "gamma": 90.0}}}, "values": {"surface_energy_J_per_m2": 0.78, "ionisation_energy_eV": 3.48, "electron_affinity_eV": 1.2, "ionisation_energy_hse06_eV": 3.78, "electron_affinity_hse06_eV": 0.98, "gap_at_face_eV": 2.13, "empty_surface_states_below_conduction_bottom_eV": 0.15, "tensile_surface_stress_averaged_over_directions_N_per_m": 1.1, "outer_atoms_move_out_from_slab_middle_A": {"Bi": -0.22}}, "ground_state": {"method": "r²SCAN", "program": "dft", "energy_above_hull_meV_per_atom": 0, "magnetic_order": "none"}, "notes_on_the_results": {"notes": ["The lowest of the face's empty states lies only 1.35 eV under the vacuum level, and so may reach well outside the face.", "The values leave out spin–orbit coupling, which takes the crystal's gap from 2.28 to 2.02 eV, and can move both band edges.", "The remaining notes are on the crystal's structure and ground state.", "Without spin–orbit coupling, a wide gap in r²SCAN of an oxide of Bi is typically within about 10% of the measured edge of absorption."]}, "run_times": {"this_property": ["The learned potential PET-OMat, first guess at the structure, which DFT may not use (10 atoms): 10 s on 4 vCPUs (AMD EPYC).", "The learned potential PET-OMat, screening and relaxations of candidate slabs, 3 runs (at most 128 atoms): from 2.0 min (1 face) to 7.0 min (12 faces) on 16 vCPUs (AMD EPYC), summing to 11 min.", "r²SCAN relaxation in a fixed cell, 6 runs (6 k-points, cell with vacuum): from 23 s (40 atoms, 8 steps) to 84 s (100 atoms, 9 steps) on 16 vCPUs (AMD EPYC), summing to 5.1 min.", "r²SCAN single point, 8 runs (cell with vacuum): from 19 s (40 atoms, 12 k-points) to 67 s (100 atoms, 8 k-points) on 16 vCPUs (AMD EPYC), summing to 4.5 min.", "r²SCAN single point, 4 runs: from 10 s (10 atoms, 96 k-points) to 27 s (40 atoms, 4 k-points, cell with vacuum) on 4 vCPUs (AMD EPYC), summing to 64 s.", "r²SCAN single point with band energies, 3 runs (cell with vacuum): from 65 s (60 atoms, 12 k-points, bands at 20 k-points) to 2.5 min (100 atoms, 8 k-points, bands at 17 k-points) on 16 vCPUs (AMD EPYC), summing to 5.9 min.", "r²SCAN single point with band energies, 2 runs (10 atoms, bands at 1 k-point): 6 s (48 k-points) and 8 s (4×4×4 k-mesh) on 4 vCPUs (AMD EPYC).", "HSE06 single point with band energies (10 atoms, 4×4×4 k-mesh, bands at 3 k-points): 22 s on 16 vCPUs (AMD EPYC).", "HSE06 single point, 3 runs (4 k-points, cell with vacuum): from 12 min (40 atoms) to 1.8 h (60 atoms) on 16 vCPUs (AMD EPYC), summing to 3.5 h.", "Together these used 63 vCPU-hours.", "These runs were for 3 cuts of its faces together."]}}